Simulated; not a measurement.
{"formula": "Ga10Si2O19", "space_group": "Cmc2_1", "property": "Bader charges", "method": {"name": "r²SCAN, with Bader's analysis of the density", "program": "our DFT code", "known_error": "In our tests on over 100 crystals, our DFT code's and VASP's mean charges of an element differed by 0.01 e in the median, and by about 0.3 e at most, in perchlorates, where our DFT code's match a calculation with all the electrons."}, "notes": ["Sites are numbered by element in the order of the structure's list, and are given only where an element's atoms differ by 0.05 e or more.", "A Bader charge is not an oxidation state: in a salt it's usually smaller, and in an alloy it also counts how the atoms share the space.", "Our own script averages the atoms' charges, and gives any maximum of the density on a bond between two like atoms of a non-metal or metalloid to those atoms.", "The remaining notes are on the crystal's structure and ground state.", "The gap in r²SCAN is typically 20 to 30% too narrow, by our tests."], "structure": {"cell": {"a": 6.118, "b": 30.691, "c": 7.795}, "sites": [["Ga", "4a", 0, 0.0251, 0], ["Ga", "4a", 0, 0.1015, 0.3382], ["Ga", "4a", 0, 0.2832, 1.0123], ["Ga", "4a", 0, 0.3597, 0.3917], ["Ga", "4a", 0, 0.3958, 0.8409], ["Ga", "4a", 0, 0.4666, 0.5241], ["Ga", "8b", 0.2421, 0.4412, 0.1708], ["Ga", "8b", 0.2444, 0.1916, 0.1933], ["Si", "4a", 0, 0.1216, 0.956], ["Si", "4a", 0, 0.259, 0.3736], ["O", "4a", 0, 0.0253, 0.6146], ["O", "4a", 0, 0.0826, 0.1065], ["O", "4a", 0, 0.1004, 0.7677], ["O", "4a", 0, 0.1592, 0.289], ["O", "4a", 0, 0.2307, 0.1403], ["O", "4a", 0, 0.2842, 0.5687], ["O", "4a", 0, 0.3047, 0.2489], ["O", "4a", 0, 0.3333, 0.8348], ["O", "4a", 0, 0.4016, 0.2323], ["O", "4a", 0, 0.4109, 0.6154], ["O", "4a", 0, 0.4785, 0.1095], ["O", "8b", 0.2193, 0.1525, 0.9863], ["O", "8b", 0.238, 0.2321, 0.3922], ["O", "8b", 0.2449, 0.4683, 0.3911], ["O", "8b", 0.2492, 0.0864, 0.4452]], "relaxed_in": "r²SCAN", "starting_structure": "a calculated one from the Materials Project"}, "values": {"mean_charges_e": {"Ga": 2.0, "Si": 3.31, "O": -1.4}, "charges_of_unlike_sites_e": {"Ga1": 1.96, "Ga2": 1.97, "Ga3": 2.03, "Ga4": 2.0, "Ga5": 1.95, "Ga6": 1.95, "Ga7": 2.06, "Ga8": 2.02, "O1": -1.32, "O2": -1.51, "O3": -1.56, "O4": -1.33, "O5": -1.4, "O6": -1.49, "O7": -1.48, "O8": -1.32, "O9": -1.32, "O10": -1.32, "O11": -1.33, "O12": -1.5, "O13": -1.5, "O14": -1.32, "O15": -1.31}, "mean_basin_volumes_Å3": {"Ga": 8.1, "Si": 2.9, "O": 14.2}}, "ground_state": {"method": "r²SCAN", "program": "our DFT code", "energy_above_hull_meV_per_atom": 84, "magnetic_order": "none"}, "notes_on_the_results": {"notes": ["The basins leave out 3% of the cell, where the density is under 0.001 electrons per bohr³."]}, "run_times": {"this_property": ["Our DFT code, r²SCAN single point with Bader charges (62 atoms, 60 k-points): 84 s on 16 vCPUs (AMD EPYC)."]}}